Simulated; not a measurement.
{"formula": "KAm(SO4)2", "space_group": "P-1", "property": "refractive index and optical absorption", "method": {"name": "r²SCAN by independent particles, moved to HSE06's gap, without excitons, local fields, phonons or spin–orbit coupling", "program": "dft", "known_error": "We have no test on magnets, and in our tests on 54 other crystals with direct gaps over 1.2 eV, it missed the refractive index measured below the gap by 3% on average."}, "notes": ["Spin–orbit coupling, which is left out, splits a partly filled f shell, and may change the gap and this spectrum markedly.", "The onsets share the error of HSE06's gap. We have no test on such magnets, and in our tests on four magnetic dioxides of actinides HSE06 missed the measured gap by 0.3 eV on average.", "Coordinates of k are in the reciprocal axes of the conventional cell.", "The remaining notes are on the crystal's structure and ground state.", "Nearly all the compounds of Am from which the hull is built are copies of like elements' compounds, so a missing competing phase is likelier than usual.", "A partly filled 5f shell has several states in r²SCAN, and a calculation can end in one that is up to 0.1 eV per atom above the lowest, with another gap and another ranking of the magnetic orders. In our tests against measurement, r²SCAN bound trivalent americium too weakly, by about 0.8 eV for each Am atom, and tetravalent by 0.4. So it can make americium divalent where it really isn't.", "The ground state's moments on americium are the spins alone, without the orbital moments that spin–orbit coupling brings. In trivalent americium, the usual kind, the orbital moment cancels the spin, so americium may really have no moment.", "r²SCAN puts the filled 5f levels of americium too high and the empty ones too low, so the real gap may be much wider than r²SCAN's, as it was by 1.5 to 2 eV in our tests of three dioxides.", "With spin–orbit coupling a gap in r²SCAN is usually too narrow, so it needn't be nearer the real one than the gap without.", "r²SCAN can choose the wrong magnetic order, or give one to a crystal that really has none."], "caution": "Some of these results are doubtful; see the notes after them.", "values": {"refractive_index_at_long_wavelengths": 1.65, "electronic_permittivity": 2.73, "refractive_index_at_589_nm": 1.67, "refractive_index_at_589_nm_by_polarisation": {"at 28° from b": 1.65, "at 50° from c": 1.67, "at 39° from a": 1.69}, "birefringence_at_long_wavelengths": 0.042, "birefringence_at_589_nm": 0.048, "abbe_number": 50, "onset_of_direct_absorption_at_1_per_μm_eV": 3.47, "onset_above_band_gap_eV": 0.03, "onset_of_direct_absorption_at_10_per_μm_eV": 5.75, "direct_absorption_at_589_nm_per_μm": 0, "efficiency_of_an_ideal_solar_cell_0.5_μm_thick_by_direct_absorption_percent": 1.1}, "structure": {"cell": {"a": 5.441, "b": 6.936, "c": 8.548, "alpha": 85.71, "beta": 90.2, "gamma": 88.99}, "sites": [["K", "2i", 0.2499, 0.1534, 0.3104], ["Am", "2i", 0.1902, 0.3169, 0.7916], ["S", "2i", 0.2579, 0.6768, 0.4328], ["S", "2i", 0.2743, 0.7971, 0.95], ["O", "2i", 0.0389, 0.8097, 0.4288], ["O", "2i", 0.1305, 0.6316, 0.901], ["O", "2i", 0.154, 0.8657, 0.0909], ["O", "2i", 0.208, 0.5391, 0.3116], ["O", "2i", 0.2881, 0.5795, 0.5898], ["O", "2i", 0.2796, 0.9512, 0.8219], ["O", "2i", 0.4699, 0.2686, 0.0115], ["O", "2i", 0.4804, 0.7888, 0.3908]], "relaxed_in": "r²SCAN", "starting_structure": "a guess, made by putting other elements into another crystal's structure, with its cell estimated from like compounds, by learned potentials and a fit to DFT's volumes"}, "ground_state": {"method": "r²SCAN", "program": "dft", "energy_above_hull_meV_per_atom": 9, "magnetic_order": "ferromagnetic", "kind_of_order_is_decided_in_this_method": false}, "notes_on_the_results": {"notes": ["Every transition is moved up by 2.77 eV, which makes the least direct gap 3.47 eV, as in HSE06. The band gap in HSE06 is 3.44 eV, and without phonons nothing is absorbed between the two.", "The transition across r²SCAN's least direct gap, at a point near k = (−0.49, 0.51, 0.37), is forbidden or nearly so: its Kane energy 2|p|²/m is under 0.01 eV. No transition at that point up to 3.0 eV higher has a mean Kane energy of 1 eV.", "The polarisations' onsets lie close together: their spread, from where one reaches 1 per μm to where all do, is 0.03 eV.", "Up to 10 eV, the mean ε₂, smoothed by 0.1 eV, has peaks of 0.43 at 5.7 eV and 1.0 at 8.7 eV.", "The shift exceeds the gap that it corrects, so the strength of the absorption near the edge is uncertain. Where that absorption is strong, the index is uncertain too, even at long wavelengths. In a magnet one shift for all transitions is crude, and those within an ion's own shell, which colour many such crystals, are missing. With Am, spin–orbit coupling could lower the edge by anything from almost nothing to about 1.2 eV, and no value from this spectrum is corrected for that. If p, d or f levels of Am form a band edge, spin–orbit coupling mixes them, which can brighten a weak or forbidden transition, though not one that parity forbids. r²SCAN misplaces the f levels of Am, so the transitions from or to them are unreliable.", "The remaining notes are on the crystal's structure and ground state.", "The crystal lies 9 meV per atom above another structure of this formula, one built by analogy with a form of KNdS₂O₈, in space group P2_1/c.", "The magnetic order is undecided, since the lowest states are too close to rank with confidence."]}, "run_times": {"this_property": ["HSE06 single point with band energies, 2 runs (24 atoms, 24 k-points, bands at 5 k-points, spin-polarised): 9.8 min each on 16 vCPUs (Intel Xeon).", "PBEsol+U single point, 2 runs (24 atoms, 12 k-points, spin-polarised): 23 to 53 s each on 4 vCPUs (Intel Xeon).", "PBEsol+U search for the lowest filling of the orbitals (24 atoms, 12 k-points, spin-polarised, light settings): 97 s on 4 vCPUs (Intel Xeon).", "r²SCAN single point with independent-particle optics, 2 runs (24 atoms, 140 k-points, spin-polarised): 2.7 min (1 k-point for the optics, 55 empty bands) and 17 min (94 empty bands, k·p interpolation between the k-points) on 16 vCPUs (Intel Xeon).", "Together these used 11 vCPU-hours."]}}